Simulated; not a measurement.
{"formula": "SrIn", "space_group": "Pmma", "property": "relaxed structure and formation energy", "method": {"name": "r²SCAN", "program": "dft", "known_error": "On alloys and other crystals with few anions or none in our tests, it missed measured formation enthalpies by 0.05 eV per atom and volumes by 1.5% on average. Its competing phases and elements may have used any of our builds. Put on one zero, their energies agreed within 0.13 meV per atom in nine of ten, but about one magnetic run in fifty ended in another state."}, "notes": ["A learned potential took the relaxation's first steps, and DFT finished it. No distortion of lower symmetry was looked for, except any that an order of spins or orbitals brings, so the crystal may be unstable against one.", "The hull is built from a list of measured and predicted phases of these elements, in the same method. Most of those were relaxed by a learned potential and then loosely by DFT, which in a few left the potential's cell as it was.", "The states at the Fermi level are averaged over about 0.1 eV.", "The formation energy is relative to fcc Sr (ferromagnetic in r²SCAN, unlike the real metal; the moments lower that metal by about 8 meV per Sr atom) and tetragonal In."], "values": {"formation_energy_eV_per_atom": -0.543, "energy_above_hull_meV_per_atom": 21, "cohesive_energy_eV_per_atom": 2.64, "band_gap_eV": 0.0, "states_at_fermi_level_per_eV_per_atom": 0.45, "unenhanced_sommerfeld_coefficient_mJ_per_K2_per_mol_of_atoms": 1.05, "density_g_per_cm3": 5.09, "volume_Å3_per_atom": 33.03, "magnetic_order": "none", "dimensions_of_bonding": 3, "is_polar": false, "nearest_neighbours_Å": {"Sr–In": 3.44}, "neighbours": {"Sr": "8 In (2 at 3.44, 4 at 3.48 and 2 at 3.70 Å) and 4 Sr (2 at 3.74 and 2 at 4.10 Å)", "In": "8 Sr (2 at 3.44, 4 at 3.48 and 2 at 3.70 Å) and 2 In at 3.54 Å"}, "lowest_mixture_of_other_formulas": [{"formula": "Sr3In2", "space_group": "C2/c", "share_of_atoms": 0.625, "formation_energy_eV_per_atom": -0.484, "structure_is_by_analogy": true}, {"formula": "SrIn2", "space_group": "P6_3/mmc", "share_of_atoms": 0.375, "formation_energy_eV_per_atom": -0.621, "structure_is_from": "the Materials Project"}], "energy_above_that_mixture_meV_per_atom": -8}, "structure": {"cell": {"a": 5.525, "b": 4.097, "c": 5.836}, "sites": [["Sr", "2e", 0.25, 0, 0.2161], ["In", "2f", 0.25, 0.5, 0.689]], "relaxed_in": "r²SCAN", "before_relaxation": {"source": "a calculated one from the Alexandria database", "space_group": "Pmma", "cell": {"a": 5.65, "b": 4.142, "c": 5.749}, "sites": [["Sr", "2e", 0.25, 0, 0.2309], ["In", "2f", 0.25, 0.5, 0.7157]]}}, "notes_on_the_results": {"notes": ["The crystal lies 21 meV per atom above another structure of this formula, one from the Materials Project in space group Fdd2. That structure has a formation energy of −0.564 eV per atom and 34.4 Å³ per atom, and is listed with 16 atoms in its primitive cell. On its own mesh of k-points, that structure's gap is zero in r²SCAN.", "No moments survive from a start with parallel spins."]}, "run_times": {"relaxation_and_ground_state": ["The learned potential PET-MAD, first guess at the structure, which DFT may not use (4 atoms): 12 s on 4 vCPUs (Intel Xeon).", "r²SCAN single point, 3 runs (4 atoms): from 6 s (240 k-points, light settings) to 10 s (240 k-points, spin-polarised, light settings) on 4 vCPUs (Intel Xeon), summing to 25 s.", "r²SCAN relaxation (4 atoms, 280 k-points, 6 steps): 16 s on 4 vCPUs (Intel Xeon).", "r²SCAN relaxation (4 atoms, 1,584 k-points, 6 steps): 19 s on 16 vCPUs (Intel Xeon).", "r²SCAN single point with band energies (4 atoms, 350 k-points, bands at 300 k-points): 20 s on 4 vCPUs (Intel Xeon).", "Together these used 9.9 vCPU-minutes."]}}